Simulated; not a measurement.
{"material": "amorphous Nb₀.₉Er₀.₁O₁.₇₅N₀.₄₄ on 4H-SiC", "family": "amorphous insulators on GaN and silicon carbide", "design": {"channel": "4H-SiC", "host": "Nb", "guest": "Er", "share": 0.1, "nitrogen": 0.2}, "what": "one cell of amorphous Nb₀.₉Er₀.₁O₁.₇₅N₀.₄₄", "formula": "Er3Nb29N14O56", "method": "Quenched from the melt with the learned potential PET-MAD, which also gave the vibrations, and relaxed with its cell in r²SCAN (our DFT code). The gap with vibrations is from one snapshot, so its difference from the gap at rest is noisy. A gap is at Γ. It passes over one filled level for every 20 anions, and up to as many empty ones that are spread over fewer than ten atoms. The optical permittivity is from r²SCAN in VASP.", "check_against_measurements": {"summary": "Barriers for holes were compared with 18 photoemission values from three groups, mostly of simple oxides on GaN. A change of insulator within one group's values was 0.63 eV off, against 1.03 eV for predicting no change, but among the metal oxides alone it was hardly better than predicting no change. Barriers for electrons failed the same check (1.6 eV off, no better than no change), and oxynitrides, the interface's own dipole and the other properties are unchecked.", "properties": {"barrier for holes": {"bar": "missed, with an error in a change of 0.63 eV, where 0.5 was allowed and predicting no change gives 1.03", "least_change_taken_as_resolved": "0.65 eV"}}, "failed": {"barrier for electrons": "an error in a change of 1.63 eV, against a bar of 0.50 and 1.60 for predicting no change"}}, "known_limit": "Against 12 measured cases on GaN and SiC, ten of this method's conduction edges were within about 0.8 eV, as often high as low. MgO's was about 3 eV too low, and that of an oxide of Al and Ti 1.5 eV too high. So a change in the barrier for electrons between insulators was no better than predicting none. Where our DFT code holds a lanthanide's 4f shell in the core, it uses pslibrary's PAW files with an added f projector. That projector was set by agreement with VASP, so a repeat in VASP isn't wholly independent.", "caveats": ["The learned potential treated Er as Y. DFT has Er with its 4f shell in the core, so the edges leave out any 4f levels.", "By our own rule, a cell is partly crystallised if its cations' strongest Bragg peak is over half a perfect crystal's. Glassy ones have 0.15 to 0.4 of it, and some lie between.", "The hybrid's gaps of these glasses can miss those of real films by about 2 eV either way. Silica's is 9.9 eV against a measured 8.9 (Afanas'ev and Stesmans, 2000), and MgO's barriers on GaN are 2.3 eV for holes and 0.1 for electrons, against a measured 1.2 and 2.8 (Supardan and colleagues, 2019)."], "quench_ps": 13.8, "partly_crystallised": false, "gap_ev": {"r2scan": 2.705, "hse06": 3.545, "dielectric_dependent_pbe0": 3.999, "dielectric_dependent_pbe0_with_vibrations": 3.777}, "cations": {"Er": {"anions_around": 6.0, "median_bond_angstrom": 2.289}, "Nb": {"anions_around": 5.345, "median_bond_angstrom": 1.963}}, "largest_force_left_ev_angstrom": 0.035, "structure_from_learned_potential": {"lattice_angstrom": [[12.151, 0.0, 0.0], [0.0, 12.151, 0.0], [0.0, 0.0, 12.151]], "sites_fractional": [["Er", 0.5709, 0.2432, 0.3903], ["Nb", 0.922, 0.684, 0.8786], ["O", 0.014, 0.5541, 0.0683], ["O", 0.2878, 0.6675, 0.9595], ["Nb", 0.6074, 0.7723, 0.4497], ["O", 0.2731, 0.2406, 0.3036], ["O", 0.7638, 0.4776, 0.5267], ["Nb", 0.8299, 0.7784, 0.6172], ["O", 0.3484, 0.2821, 0.7098], ["O", 0.3722, 0.8218, 0.2144], ["Er", 0.6865, 0.63, 0.0147], ["N", 0.7469, 0.8092, 0.3933], ["O", 0.0559, 0.5675, 0.8433], ["Nb", 0.6634, 0.3324, 0.1304], ["Nb", 0.2067, 0.2346, 0.7292], ["Nb", 0.1679, 0.3239, 0.9976], ["O", 0.0864, 0.5013, 0.5199], ["O", 0.5412, 0.9543, 0.1428], ["O", 0.4337, 0.7444, 0.7462], ["N", 0.0139, 0.3661, 0.9474], ["Nb", 0.594, 0.741, 0.6991], ["O", 0.165, 0.4859, 0.2964], ["O", 0.5111, 0.307, 0.2216], ["O", 0.5596, 0.5628, 0.6691], ["N", 0.4901, 0.6102, 0.043], ["O", 0.3289, 0.0011, 0.3881], ["O", 0.8489, 0.9276, 0.5728], ["N", 0.3508, 0.5405, 0.1685], ["Nb", 0.9216, 0.1501, 0.7323], ["O", 0.2156, 0.1626, 0.5726], ["Nb", 0.8289, 0.44, 0.2875], ["Nb", 0.3577, 0.7059, 0.1109], ["N", 0.9177, 0.737, 0.735], ["Nb", 0.8863, 0.4298, 0.0271], ["Nb", 0.6218, 0.0406, 0.0508], ["O", 0.4134, 0.5128, 0.8616], ["O", 0.6825, 0.1147, 0.4524], ["O", 0.0715, 0.1296, 0.7351], ["N", 0.11, 0.8569, 0.3277], ["Nb", 0.4342, 0.9578, 0.2753], ["Nb", 0.4108, 0.4709, 0.02], ["O", 0.7869, 0.5845, 0.3258], ["O", 0.5388, 0.8327, 0.5774], ["O", 0.4314, 0.8011, 0.9945], ["Nb", 0.1705, 0.134, 0.2022], ["O", 0.6137, 0.9945, 0.8918], ["N", 0.695, 0.6904, 0.5793], ["O", 0.5981, 0.6831, 0.8592], ["O", 0.7379, 0.484, 0.1251], ["O", 0.9239, 0.4141, 0.4081], ["Nb", 0.1246, 0.7099, 0.2908], ["O", 0.3081, 0.0747, 0.1576], ["Nb", 0.2919, 0.4209, 0.2496], ["Nb", 0.8204, 0.7357, 0.2762], ["O", 0.8027, 0.7765, 0.9337], ["O", 0.0468, 0.7454, 0.9542], ["Nb", 0.8188, 0.0606, 0.4912], ["O", 0.3044, 0.5292, 0.5991], ["N", 0.7125, 0.8372, 0.7378], ["Nb", 0.0059, 0.4291, 0.7967], ["O", 0.7301, 0.7267, 0.1585], ["O", 0.5444, 0.3947, 0.5269], ["O", 0.3435, 0.4377, 0.3979], ["O", 0.544, 0.3905, 0.0301], ["O", 0.1254, 0.368, 0.7178], ["O", 0.1255, 0.0934, 0.3419], ["O", 0.7806, 0.3148, 0.0172], ["Nb", 0.2301, 0.527, 0.4686], ["Nb", 0.2883, 0.1447, 0.4388], ["Nb", 0.622, 0.5272, 0.5292], ["O", 0.9042, 0.8656, 0.2231], ["O", 0.6705, 0.1699, 0.1225], ["N", 0.3204, 0.3275, 0.1013], ["O", 0.0692, 0.0262, 0.1477], ["O", 0.9789, 0.6691, 0.2871], ["N", 0.1905, 0.6965, 0.1443], ["N", 0.8784, 0.1633, 0.5854], ["O", 0.8452, 0.0308, 0.8142], ["O", 0.4844, 0.1471, 0.0243], ["O", 0.5608, 0.625, 0.418], ["Nb", 0.7505, 0.9245, 0.8736], ["Nb", 0.438, 0.6885, 0.8886], ["Er", 0.4241, 0.4413, 0.6894], ["O", 0.9114, 0.6687, 0.5185], ["N", 0.2133, 0.2296, 0.8882], ["O", 0.7575, 0.9681, 0.0325], ["O", 0.4807, 0.1119, 0.2743], ["O", 0.9182, 0.4832, 0.6764], ["N", 0.7118, 0.3363, 0.2847], ["O", 0.4188, 0.1977, 0.4785], ["Nb", 0.4176, 0.2018, 0.145], ["Nb", 0.9263, 0.5176, 0.5276], ["N", 0.8425, 0.5449, 0.922], ["O", 0.9095, 0.0462, 0.3676], ["Nb", 0.0096, 0.9614, 0.2774], ["O", 0.2251, 0.6686, 0.412], ["Nb", 0.1307, 0.6242, 0.0106], ["O", 0.1087, 0.254, 0.1305], ["O", 0.9024, 0.2907, 0.7799], ["O", 0.9287, 0.3983, 0.1799], ["O", 0.219, 0.4734, 0.9819], ["O", 0.5291, 0.8853, 0.3633]]}, "structure_after_r2scan": {"lattice_angstrom": [[11.881, 0.438, 0.321], [0.438, 11.716, -0.329], [0.321, -0.329, 12.526]], "sites_fractional": [["Er", 0.5551, 0.2599, 0.3892], ["Nb", 0.941, 0.6837, 0.8649], ["O", 0.9962, 0.5705, 0.075], ["O", 0.2829, 0.6725, 0.9717], ["Nb", 0.6034, 0.7782, 0.4495], ["O", 0.2485, 0.2621, 0.3063], ["O", 0.7762, 0.478, 0.4855], ["Nb", 0.8258, 0.7809, 0.6246], ["O", 0.3397, 0.2885, 0.6986], ["O", 0.3732, 0.8322, 0.2111], ["Er", 0.685, 0.6414, 0.0061], ["N", 0.738, 0.8158, 0.3797], ["O", 0.0185, 0.5673, 0.7769], ["Nb", 0.6804, 0.3299, 0.1317], ["Nb", 0.198, 0.2373, 0.7266], ["Nb", 0.1676, 0.3173, 0.9964], ["O", 0.1128, 0.4768, 0.5336], ["O", 0.5584, 0.9429, 0.143], ["O", 0.4225, 0.747, 0.7564], ["N", 0.0094, 0.3678, 0.9477], ["Nb", 0.579, 0.7461, 0.6921], ["O", 0.187, 0.5146, 0.3145], ["O", 0.4824, 0.3327, 0.2392], ["O", 0.564, 0.566, 0.6662], ["N", 0.495, 0.6029, 0.0368], ["O", 0.3172, 0.0216, 0.3719], ["O", 0.8315, 0.9172, 0.5578], ["N", 0.3572, 0.5431, 0.1631], ["Nb", 0.9188, 0.143, 0.7302], ["O", 0.1913, 0.1849, 0.5664], ["Nb", 0.8363, 0.4336, 0.3177], ["Nb", 0.359, 0.7122, 0.1097], ["N", 0.9066, 0.7896, 0.7585], ["Nb", 0.895, 0.4396, 0.0507], ["Nb", 0.6131, 0.0213, 0.0306], ["O", 0.4201, 0.5044, 0.8612], ["O", 0.6715, 0.1341, 0.4593], ["O", 0.0728, 0.1229, 0.7379], ["N", 0.1058, 0.8598, 0.3532], ["Nb", 0.4409, 0.9689, 0.27], ["Nb", 0.4126, 0.4617, 0.0172], ["O", 0.7894, 0.5824, 0.2994], ["O", 0.5256, 0.8428, 0.5809], ["O", 0.4302, 0.8006, 0.9968], ["Nb", 0.1793, 0.1347, 0.2008], ["O", 0.6086, 0.9346, 0.9005], ["N", 0.6933, 0.692, 0.569], ["O", 0.5995, 0.6782, 0.8508], ["O", 0.7259, 0.4846, 0.0867], ["O", 0.9572, 0.3931, 0.4089], ["Nb", 0.1278, 0.6998, 0.3164], ["O", 0.3336, 0.085, 0.1582], ["Nb", 0.317, 0.4244, 0.2505], ["Nb", 0.8259, 0.742, 0.2631], ["O", 0.8019, 0.7674, 0.9414], ["O", 0.0592, 0.7357, 0.9448], ["Nb", 0.8079, 0.0638, 0.4895], ["O", 0.3243, 0.538, 0.6063], ["N", 0.6968, 0.8384, 0.7311], ["Nb", 0.9463, 0.4251, 0.8125], ["O", 0.7386, 0.7292, 0.1489], ["O", 0.555, 0.3933, 0.531], ["O", 0.3688, 0.4482, 0.3981], ["O", 0.5382, 0.3604, 0.0361], ["O", 0.1022, 0.3624, 0.7376], ["O", 0.1074, 0.1119, 0.3337], ["O", 0.8189, 0.2887, 0.0628], ["Nb", 0.2501, 0.5343, 0.4821], ["Nb", 0.2658, 0.1693, 0.4332], ["Nb", 0.628, 0.5312, 0.5229], ["O", 0.9207, 0.8611, 0.2188], ["O", 0.63, 0.1761, 0.1205], ["N", 0.3221, 0.325, 0.1028], ["O", 0.1135, 0.999, 0.1558], ["O", 0.9815, 0.6669, 0.3158], ["N", 0.1857, 0.7011, 0.1633], ["N", 0.8761, 0.1551, 0.5887], ["O", 0.8419, 0.0234, 0.7892], ["O", 0.485, 0.1261, 0.0014], ["O", 0.5609, 0.6244, 0.4188], ["Nb", 0.773, 0.9025, 0.8601], ["Nb", 0.4419, 0.6799, 0.8878], ["Er", 0.4358, 0.4324, 0.686], ["O", 0.92, 0.6482, 0.5552], ["N", 0.2228, 0.2267, 0.8847], ["O", 0.7702, 0.0009, 0.9949], ["O", 0.4919, 0.1221, 0.273], ["O", 0.8988, 0.4271, 0.6576], ["N", 0.7127, 0.3418, 0.282], ["O", 0.3975, 0.2198, 0.4696], ["Nb", 0.4451, 0.207, 0.1353], ["Nb", 0.9522, 0.4882, 0.5378], ["N", 0.8502, 0.5334, 0.9091], ["O", 0.8981, 0.0494, 0.3643], ["Nb", 0.0222, 0.9626, 0.2806], ["O", 0.2198, 0.6836, 0.4457], ["Nb", 0.1345, 0.6302, 0.036], ["O", 0.1053, 0.2325, 0.1124], ["O", 0.8675, 0.2823, 0.8017], ["O", 0.9349, 0.4121, 0.1943], ["O", 0.2137, 0.4776, 0.9926], ["O", 0.5165, 0.8892, 0.3682]]}, "run_times": ["r²SCAN and HSE06 on the channel's crystal in our DFT code (8 atoms): 8 s on 16 vCPUs (Intel Xeon).", "melt, quench and vibrations of the glass with PET-MAD, 6 runs (102 atoms): 1,256 to 2,113 s each on 4 vCPUs (AMD EPYC).", "r²SCAN relaxation of the glass in our DFT code, 6 runs (102 atoms): 345 to 819 s each on 16 vCPUs (Intel Xeon).", "levels of the glass in our DFT code, once with HSE06 and twice with dielectric-dependent PBE0, 6 runs (102 atoms): 449 to 739 s each on 16 vCPUs (Intel Xeon).", "melt and quench of the insulator on the channel with PET-MAD, 10 runs (274 atoms): 526 to 1,353 s each on 16 vCPUs (AMD EPYC, Intel Xeon).", "r²SCAN relaxation of the stack in our DFT code, 10 runs (370 atoms): 293 to 1,108 s each on 16 vCPUs (Intel Xeon)."]}